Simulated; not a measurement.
{"formula": "Eu3NbO7", "space_group": "P-1", "property": "effective masses", "method": {"name": "r²SCAN without spin–orbit coupling or phonons, as the bare bands' conductivity masses, averaged over each edge's carriers at 300 K", "program": "The DFT code and BoltzTraP2 26.3.1"}, "notes": ["A carrier's mass is the harmonic mean over directions.", "The distance to the next band is the least at one k-point, among the states within 0.1 eV of the edge.", "A density-of-states mass is that of one band with both spins which would hold as many carriers.", "Spin–orbit coupling on its heavy atoms can change the masses markedly.", "The moments are held in their order, which a real crystal may have lost at 300 K. Another order, even of nearly the same energy, can halve or double a heavy mass.", "Values are capped at 50 mₑ. A heavier mass is only rough, and the interpolation's noise can make it far too light.", "Coordinates of k are in the reciprocal axes of the conventional cell.", "The remaining notes are on the crystal's structure and ground state.", "r²SCAN puts Eu's filled 4f levels too high, which narrows the gap of a compound of divalent Eu or closes it, and its volume can be 5% too small. It also binds trivalent Eu too weakly, by about 0.6 eV for each Eu atom beyond its usual error, in our test against measurement.", "Beside the open 4f shell of trivalent Ce, Eu or Yb, the gap in r²SCAN usually opens at the 4f levels, and was 4 to 8 times too narrow in our tests on five oxides.", "r²SCAN can choose the wrong magnetic order, or give one to a crystal that really has none."], "caution": "Some of these results are doubtful; see the notes after them.", "structure": {"cell": {"a": 6.464, "b": 6.485, "c": 7.678, "alpha": 72.84, "beta": 89.9, "gamma": 82.62}, "sites": [["Eu", "2i", 0.2525, 0.4714, 0.3842], ["Eu", "2i", 0.2594, 0.4686, 0.8818], ["Eu", "2i", 0.4588, 0.9942, 0.2513], ["Nb", "1a", 0, 0, 0], ["Nb", "1b", 0, 0, 0.5], ["O", "2i", 0.0764, 0.6702, 0.6006], ["O", "2i", 0.0789, 0.6762, 0.0611], ["O", "2i", 0.0766, 0.9648, 0.2597], ["O", "2i", 0.2852, 0.0691, 0.5143], ["O", "2i", 0.2866, 0.0693, 0.9518], ["O", "2i", 0.4416, 0.3503, 0.1634], ["O", "2i", 0.4579, 0.3635, 0.659]], "relaxed_in": "r²SCAN", "starting_structure": "a guess, made by putting other elements into another crystal's structure, and relaxing or resizing it with learned potentials"}, "values": {"electron_mass_mₑ": 47, "electron_masses_by_direction_mₑ": {"at 6° from c": 33, "at 20° from [1−10]": 42, "at 16° from [110]": "over 50"}, "electron_density_of_states_mass_mₑ": 16, "effective_density_of_conduction_states_at_300_K_per_cm3": 1.6e+21, "conduction_bottom_at": "near k = (−0.16, 0.33, 0.01)", "distance_to_the_next_conduction_band_of_its_spin_eV": 0.0, "distance_to_the_conduction_bottom_of_the_other_spin_eV": 2.22, "hole_mass_mₑ": 11, "hole_masses_by_direction_mₑ": {"at 10° from [1−10]": 6.8, "at 5° from c": 10, "at 10° from [110]": 32}, "hole_density_of_states_mass_mₑ": 7.3, "effective_density_of_valence_states_at_300_K_per_cm3": 5e+20, "valence_top_at": "zone-boundary point k = (0.5, 0.5, 0)", "distance_to_the_next_valence_band_of_its_spin_eV": 0.0, "distance_to_the_valence_top_of_the_other_spin_eV": 1.15}, "ground_state": {"method": "r²SCAN", "program": "dft", "energy_above_hull_meV_per_atom": 0, "magnetic_order": "ferromagnetic"}, "notes_on_the_results": {"notes": ["Electrons, whose edge lies at a point near k = (−0.16, 0.33, 0.01): 33.4 mₑ at 6° from c, 41.5 at 20° from [1−10] and 95 at 16° from [110], with a harmonic mean of 46.5. Their density-of-states mass, that of one band with both spins which would hold as many carriers as all their valleys do, is 15.8 mₑ. At the edge's own wavevector, the next band of its spin lies 0.07 eV higher. Among the states within 0.1 eV of the edge, that vertical distance falls to zero. The other spin's edge lies about 2.22 eV higher.", "HSE06 puts the conduction bottom at zone-boundary point k = (0, 0.5, 0), so the electrons' masses may differ from these.", "HSE06 puts the valence top at Γ, so the holes' masses may differ from these.", "The gap of these bands, 0.26 eV, is well under HSE06's, 3.10, so their edges may be other states than the real ones, or have other shapes.", "The remaining notes are on the crystal's structure and ground state.", "Its Eu has a moment of about 6 μB, which marks it as trivalent, or nearly so. The real trivalent ion has no moment in its ground state, since its orbital moment, which is left out here, cancels its spin. r²SCAN also puts its one empty majority-spin 4f level at or just above the Fermi level, which closes any real gap or makes it far too narrow."], "on_the_method": {"known_error": "We have no test on magnets or on bands as narrow as its electrons' and holes', whose masses depend strongly on the functional, and whose real carriers often hop as small polarons."}}, "run_times": {"this_property": ["r²SCAN single point with band energies, 9 runs (22 atoms, 144 k-points, spin-polarised): from 36 s (bands at 156 k-points) to 3.7 min (bands at 160 k-points) on 16 vCPUs, summing to 15 min.", "BoltzTraP2, band interpolation and Boltzmann transport (22 atoms, 12 bands, 392 irreducible k-points): 10 s on 4 vCPUs (AMD EPYC).", "Together these used 4.0 vCPU-hours."]}}